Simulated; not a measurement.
{"formula": "SrSc2O4", "space_group": "Pnma", "property": "spin–orbit splittings at the band edges", "method": {"name": "r²SCAN with spin–orbit coupling", "program": "our DFT code", "known_error": "In our tests on 11 semiconductors with no atom heavier than tellurium, r²SCAN's split-off energies were typically 5% under the measured ones (in Carrier and Wei, arXiv:cond-mat/0403409), while its gaps are usually too narrow, and its spin splittings have had only one test against measurement (Sakano et al., arXiv:1205.3005)."}, "notes": ["The bands, and so the gap, were made self-consistent with spin–orbit coupling, with no atom moved.", "The crystal has an inversion, which with time reversal keeps every level twofold, so no band's spins are split.", "The remaining notes are on the crystal's structure and ground state.", "The gap in r²SCAN is typically 20 to 30% too narrow, by our tests."], "caution": "The crystal's structure or ground state is in some doubt; see the notes after the results.", "structure": {"cell": {"a": 9.696, "b": 3.186, "c": 11.296}, "sites": [["Sr", "4c", 0.2447, 0.25, 0.1536], ["Sc", "4c", 0.0697, 0.25, 0.39], ["Sc", "4c", 0.0787, 0.25, 0.8939], ["O", "4c", 0.0745, 0.25, 0.5738], ["O", "4c", 0.2925, 0.25, 0.8403], ["O", "4c", 0.3834, 0.25, 0.5204], ["O", "4c", 0.4783, 0.25, 0.2834]], "relaxed_in": "r²SCAN", "starting_structure": "a calculated one from the Alexandria database"}, "values": {"r²SCAN_gap_without_the_coupling_eV": 4.01, "r²SCAN_gap_with_the_coupling_eV": 4.01, "valence_top_at": "Γ", "conduction_bottom_at": "Γ", "valence_spin_splitting_meV": 0, "valence_spin_splitting_coefficient_α_eV_Å": 0, "conduction_spin_splitting_meV": 0, "conduction_spin_splitting_coefficient_α_eV_Å": 0}, "ground_state": {"method": "r²SCAN", "program": "our DFT code", "energy_above_hull_meV_per_atom": 0, "magnetic_order": "none"}, "notes_on_the_results": {"notes": ["Without the coupling, neither edge is a threefold level that lies clear of the other bands, so no split-off energy is given.", "The remaining notes are on the crystal's structure and ground state.", "Only estimates put some other structures of this formula higher, so one may still be lower. They rest partly on a stored DFT result in ABINIT's r²SCAN, shifted by a fit to the scale of our DFT code's r²SCAN, and partly on a structure that a learned potential relaxed, and DFT didn't."]}, "run_times": {"this_property": ["Our DFT code, r²SCAN+SOC single point with band energies (28 atoms, 24 k-points, with a search for the band edges over many further k-points): 6.8 min on 16 vCPUs (AMD EPYC)."]}}